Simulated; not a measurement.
{"formula": "La5CoRh", "space_group": "P2_1/m", "property": "orbital make-up of the electronic states", "method": {"name": "r²SCAN, with Löwdin's projections of the states", "program": "our DFT code", "known_error": "In our tests on 61 crystals, our DFT code and VASP agreed within 0.05 eV on a centre and 1 point on a share nine times in ten, but another choice of orbitals often changes a share by 10 to 60% of itself, and typically moves a centre by 0.1 eV, or by 0.3 for an early metal's d and 0.7 for a metal's p."}, "notes": ["Our DFT code projects the states on free atoms' orbitals, made orthogonal by Löwdin's method, and our own script averages over energy, so counts and shares are approximate.", "A shell's centre is the mean energy of the middle 80% of its filled states, over all its element's atoms, and its marks are the means around their 10% and 90% points. Its count includes its share of the bonds, so a formally empty shell has one too.", "Energies are from the Fermi level, and states are counted down to −12 eV, or −17 for La 5d. A shell may have gaps between its marks, so its centre is a mean and needn't be a level. Weight in a distant band can pull a mark far out, and the centre too.", "Densities of states are of both spins, and are converged to about 5%, except beside narrow peaks and in dips. Those at the Fermi level are averaged over about 0.1 eV, so beside a steep edge they take in its tail.", "The rest of the states lies in shells that aren't named, such as most elements' outer s, or in no orbital, as between the atoms. Most metals' empty p shells aren't projected on, so their neighbours' counts and shares take in part of that weight.", "The d shell of La is wide enough to take in part of the neighbours' states, so its weight in the filled states and at the Fermi level can be too high.", "The f shell of La is empty in the free atom, so its count is mixed in from other states, and its weight in the filled states and at the Fermi level depends much on the projection.", "The remaining notes are on the crystal's structure and ground state.", "r²SCAN puts the magnetic metals Cr, Fe and Co too low in energy beside many of their compounds, so one that has been made can seem unstable, most of all where that element is among its competing phases."], "caution": "The crystal's structure or ground state is in some doubt; see the notes after the results.", "values": {"filled_shells": {"La 5d": {"electrons_per_atom": 2.2, "centre_eV": -1.49, "lower_mark_eV": -2.9, "upper_mark_eV": -0.3}, "La 4f": {"electrons_per_atom": 0.2, "centre_eV": -1.56, "lower_mark_eV": -2.9, "upper_mark_eV": -0.2}, "Co 3d": {"electrons_per_atom": 7.9, "centre_eV": -1.73, "lower_mark_eV": -2.2, "upper_mark_eV": -1.2}, "Rh 4d": {"electrons_per_atom": 8.3, "centre_eV": -2.79, "lower_mark_eV": -3.3, "upper_mark_eV": -2.2}}, "states_at_the_fermi_level_per_eV_per_atom": 0.87, "mean_states_per_eV_per_atom_in_ranges_from_the_fermi_level": {"−1.5 to 0 eV": 0.91, "−0.3 to 0 eV": 0.83, "0 to 0.3 eV": 0.94, "0 to 1.5 eV": 1.45}, "shares_at_the_fermi_level_percent": {"La 5d": 71, "La 4f": 7, "Co 3d": 5, "Rh 4d": 3, "the rest": 15}, "states_at_the_fermi_level_per_eV_per_atom_of_its_element": {"La 5d": 0.86, "La 4f": 0.083, "Co 3d": 0.28, "Rh 4d": 0.18}}, "structure": {"cell": {"a": 7.493, "b": 3.965, "c": 14.995, "beta": 93.25}, "sites": [["La", "2e", 0.0784, 0.25, 0.211], ["La", "2e", 0.1214, 0.25, 0.6039], ["La", "2e", 0.4199, 0.25, 0.7984], ["La", "2e", 0.6353, 0.25, 0.5901], ["La", "2e", 0.7858, 0.25, 0.0131], ["Co", "2e", 0.0784, 0.25, 0.8745], ["Rh", "2e", 0.619, 0.25, 0.3736]], "relaxed_in": "r²SCAN", "starting_structure": "a calculated one from the Alexandria database"}, "ground_state": {"method": "r²SCAN", "program": "our DFT code", "energy_above_hull_meV_per_atom": 62, "magnetic_order": "ferromagnetic", "kind_of_order_is_decided_in_this_method": false}, "notes_on_the_results": {"notes": ["Within 1.5 eV of the Fermi level the density of states, per eV and atom and averaged over about 0.1 eV, is highest (1.86) at the upper end of that range. Within 1.5 eV of the Fermi level it is lowest (0.82) at −1.05 eV.", "The remaining notes are on the crystal's structure and ground state.", "The magnetic order is undecided, since a rougher run with opposed spins, which are slight within the atomic spheres, ended near or below parallel spins and wasn't followed up. DFT often gives a metal weak moments that the real one lacks, so this one's may not be real."]}, "run_times": {"this_property": ["Our DFT code, r²SCAN single point with density of states (14 atoms, 135 k-points, 765-point k-mesh for the density of states, spin-polarised): 7.6 min on 16 vCPUs (Intel Xeon)."]}}